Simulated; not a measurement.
{"formula": "KF", "space_group": "Fm-3m", "property": "the optical frequencies, with the atoms that move in each", "method": {"name": "lattice dynamics at Γ, starting from the crystal as relaxed in HSE06", "program": "our DFT code", "run_in": "HSE06", "as_run": ["Our DFT code calculated the vibrations at Γ by perturbation theory in HSE06, for the relaxed crystal."], "in_general": "The harmonic frequencies at the zone centre of the primitive cell are calculated in the ground state's own method and magnetic order, for a metal or an insulator. They leave out the longitudinal shift, anharmonicity and the rest of the zone, so they can't show that a crystal is stable. Against 15 or more crystals' measurements, r²SCAN's and HSE06's highest frequency was typically 2 or 3% off, more if soft. Our DFT code gives the force constants, or VASP the forces on displaced atoms, from which our own scripts take them. The scripts impose the crystal's symmetry and the acoustic sum rule, and find the modes."}, "notes": ["Our DFT code calculated the vibrations at Γ by perturbation theory in HSE06, for the relaxed crystal."], "values": {"lowest_optical_vibration_at_Γ_in_cm⁻¹": 175, "highest_vibration_at_Γ_without_the_longitudinal_shift_in_cm⁻¹": 175}, "structure": {"cell": {"a": 5.369}, "sites": [["K", "4a", 0, 0, 0], ["F", "4b", 0.5, 0.5, 0.5]], "relaxed_in": "HSE06", "starting_structure": "a measured one from the Crystallography Open Database"}, "notes_on_the_results": {"notes": ["Optical vibrations at Γ in cm⁻¹: 175 (×3). Its kinetic energy is 67% F and 33% K. In a polar crystal these are the transverse frequencies.", "Each element's frequency in cm⁻¹, if one of its atoms moved in every primitive cell, all in step, with the other atoms held, as a root mean square over sites and directions: K 100 and F 144. That leaves out the forces between an atom and its own copies, the nearest 3.8 Å away, so an atom that moved alone could be far faster. The root mean square of all the frequencies at Γ, with the three acoustic ones as zero, is 124 cm⁻¹."]}, "run_times": {"this_calculation": ["Our DFT code, HSE06 DFPT Γ-point phonons with their ground state (2 atoms, 6×6×6 k-mesh): 15 s on 16 vCPUs (Intel Xeon)."]}}